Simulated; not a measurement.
{"formula": "La2NiP", "space_group": "Cmcm", "property": "plasma frequency and Fermi velocity", "method": {"name": "r²SCAN+rVV10", "program": "The DFT code and BoltzTraP2 26.3.1", "known_error": "In our tests on 28 metals, its plasma frequencies missed the measured ones by 13% in the median and were mostly too high, most of all in the magnets Fe and FeSn, at 1.7 and 2.6 times the measured."}, "notes": ["BoltzTraP2 interpolated the bands from 1224 irreducible k-points. The sums over the Fermi surface are at 300 K, without spin–orbit coupling. The plasma frequency is Drude's, unscreened. All electrons are taken to have one mean free path λ, which isn't calculated. Correlations that make electrons heavier are left out."], "structure": {"cell": {"a": 4.138, "b": 23.875, "c": 4.217}, "sites": [["La", "4c", 0, 0.0645, 0.25], ["La", "4c", 0, 0.3111, 0.25], ["Ni", "4c", 0, 0.4761, 0.25], ["P", "4c", 0, 0.1868, 0.25]], "relaxed_in": "r²SCAN+rVV10", "starting_structure": "a calculated one from the Alexandria database"}, "values": {"plasma_frequency_eV": 2.68, "rms_fermi_velocity_1e5_m_per_s": 3.56, "resistivity_times_mean_free_path_1e-16_ohm_m2": 26.0, "lowest_plasma_frequency_eV": 0.96, "highest_plasma_frequency_eV": 3.61, "resistivity_times_mean_free_path_along_best_axis_1e-16_ohm_m2": 14.7, "resistivity_times_mean_free_path_along_worst_axis_1e-16_ohm_m2": 169}, "ground_state": {"method": "r²SCAN+rVV10", "program": "dft", "energy_above_hull_meV_per_atom": 45, "magnetic_order": "none"}, "notes_on_the_results": {"notes": ["The plasma frequency is 3.61 eV along c, 2.74 along a and 0.96 along b, with a root mean square of 2.68. On their own k-mesh, these sums have 0.56 states per eV and atom at the Fermi level.", "The resistivity times λ is 14.7 × 10⁻¹⁶ Ω m² along c, 24.2 along a and 169 along b, with a harmonic mean of 26.0."]}, "run_times": {"this_property": ["r²SCAN+rVV10 single point with band energies, 5 runs (8 atoms, 240 k-points): from 11 s (bands at 85 k-points) to 28 s (bands at 1,224 k-points) on 16 vCPUs (AMD EPYC), summing to 1.7 min.", "BoltzTraP2, band interpolation and Boltzmann transport, 3 runs (8 atoms, 5 bands): from 3 s (85 irreducible k-points) to 6 s (1,224 irreducible k-points) on 4 vCPUs (AMD EPYC), summing to 12 s.", "Together these used 27 vCPU-minutes."]}}